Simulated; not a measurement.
{"formula": "MgSiN2", "space_group": "Pna2_1", "property": "point defect", "of": {"defect": "interstitial H"}, "method": {"name": "r²SCAN supercell at one k-point, searched from several starting structures in PBEsol, corrected for its size, and set against HSE06's band edges", "program": "VASP 6.6.1, with our DFT code for the band edges and the permittivity, and pydefect 0.10.1 for the correction", "known_error": "Hydrogen's levels were 0.07 eV from measured ones on average in eight semiconductors, though in wide gaps it came out deep where a shallow state is also seen; formation energies were 0.5 eV off for Schottky and Frenkel pairs, nearly all in halides, and a like calculation of neutral oxygen vacancies was 0.8 eV off."}, "notes": ["Charges from +1 to −1 were calculated, in a supercell of 64 atoms whose images lie 9.7 Å apart. There, at one mean-value k-point, away from Γ, VASP relaxed twelve defect structures with PBEsol, and then, with r²SCAN, the best at each charge that the defect held. A relaxation stops, often at its first step in the second functional, once it is predicted to gain under 4 meV more in the first or 8 meV in the second, and that gain is counted. One that runs out of steps may have up to 50 meV left. The size correction (after Kumagai and Oba) uses a static permittivity of 7.5 to 9.3 by axis.", "Only its likeliest places were calculated, so a lower one may have been missed. Only the nearest neighbours are listed, so longer bonds may be left out. HSE06 often makes so wide a gap too narrow, by a few tenths of an eV or, in the widest, by over 2 eV, so levels may lie further from one edge or both than is given, and one just inside the true gap may be missed. The edges' error also passes into the formation energies of charged states, and of those with a shallow or localised carrier.", "The remaining notes are on the crystal's structure and ground state.", "The gap in r²SCAN is typically 20 to 30% too narrow, by our tests."], "caution": "The crystal's structure or ground state is in some doubt; see the notes after the results.", "structure": {"cell": {"a": 5.271, "b": 6.454, "c": 4.985}, "sites": [["Mg", "4a", 0.0846, 0.1228, 0], ["Si", "4a", 0.0701, 0.6255, 0.0124], ["N", "4a", 0.0484, 0.5953, 0.3594], ["N", "4a", 0.1094, 0.1557, 0.423]], "relaxed_in": "r²SCAN", "starting_structure": "a calculated one from the Materials Project"}, "values": {"host_band_gap_eV": 5.53, "stable_charges": [1, -1], "transition_levels": [{"charges": "+1/-1", "above_valence_band_eV": 3.35, "below_conduction_band_eV": 2.18}], "formation_energy_with_fermi_level_at_valence_band_top_eV": {"+1": -0.51, "0": 3.66, "-1": 6.2}, "formation_energy_with_fermi_level_in_mid_gap_eV": 2.26, "growth_for_these_energies": {"favours_the_defect": "most", "chemical_potentials_from_elements_at_0_K_eV": {"H": -0.71}, "in_equilibrium_with": ["H₂ gas at 1000 K and 1 bar"]}}, "ground_state": {"method": "r²SCAN", "program": "our DFT code", "energy_above_hull_meV_per_atom": 0, "magnetic_order": "none"}, "notes_on_the_results": {"notes": ["Aligned by the mean electrostatic potential, HSE06's valence-band top lies 0.67 eV below r²SCAN's, and its conduction-band bottom 0.09 eV above r²SCAN's, whose gap is 4.78 eV with the supercell's settings. Unless it is said below, a deep level stays put while those edges move, so its depth changes by that edge's shift.", "The level (+1/−1) takes more than one electron at once (negative U), and there the charge 0 lies 0.82 eV higher.", "At a charge of +1, it has 1 N at 1.04 Å. At a charge of −1, it has 1 Si at 1.68 Å and 2 Mg at 1.85 to 2.09 Å.", "H₂ is taken as no richer than at 1000 K and 1 bar, and all else is at 0 K. With the Fermi level less than 0.51 eV above the valence-band top its energy is below zero, so it would form until it had pushed the Fermi level back.", "The remaining notes are on the crystal's structure and ground state.", "Learned potentials relaxed some other structures of this formula and put them higher, and DFT didn't calculate them, so one may still be lower."]}, "run_times": {"this_property": ["Our DFT code, r²SCAN single point (16 atoms, 72 k-points): 8 s on 4 vCPUs (Intel Xeon).", "Our DFT code, HSE06 single point with band energies (16 atoms, 36 k-points, bands at 1 k-point): 19 s on 16 vCPUs (AMD EPYC).", "Our DFT code, r²SCAN single point with band energies (16 atoms, 108 k-points, bands at 4 k-points): 9 s on 4 vCPUs (AMD EPYC).", "Our DFT code, r²SCAN DFPT Γ-point phonons, permittivity and Born charges with their ground state (16 atoms, 72 k-points, 288-point k-mesh for the field's response in a reduced basis): 4.5 min on 16 vCPUs (AMD EPYC).", "pydefect, finite-size charge corrections, 12 runs: 2 to 3 s each on 4 vCPUs, summing to 25 s.", "Its runs, timed or not, include those on the perfect crystal, and any on an element, but not those behind its hull of competing phases."]}}